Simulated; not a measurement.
{"series": "A free film of a compound in the phase non-polar orthorhombic (Pbcn) with (111) faces, 2 layers of cations thick, at its crystal's own lattice, bare", "what_changes": "the compound", "about": "These values are gathered from the members' own records, and the series may have further members that aren't given here. A pair of members is compared in the methods that have both. The methods disagree on it if two put it in opposite orders, each by more than any stated margin, and it's otherwise too close to tell if one is within that margin. Signs are counted likewise. A percentage is null where the mean size is within the margin. Agreement between methods doesn't show that they're right.", "quantities": [{"quantity": "the mean surface energy of its two faces, in J/m²", "methods_and_checks": ["Single points, in VASP unless another code is named, on r²SCAN+rVV10 structures that the learned potential PET-MAD searched, at 0 K with static nuclei. One-shot HSE06 is HSE06's energy and levels on r²SCAN+rVV10's orbitals, without self-consistency. r²SCAN+rVV10's bare surface energies, as means over Wulff shapes, against 17 measured on oxides, nearly all by calorimetry on powders: 28% off on average (our mark is 25%), and 7 are too large in size; the changes between them are 79% off (mark 50%), and 37 of 49 go the right way. This missed our marks. The measurements disagree too: monoclinic ZrO2 has 3.45 J/m² by its heat of solution (Radha et al., 2009), and 1.93 by that of adsorbing water (Drazin and Castro, 2015). r²SCAN+rVV10's shifts of the outer atoms, against 18 from diffraction on TiO2, Al2O3, MgO and ZnO: 64% off on average (our mark is 40%), and 12 are too large in size; 16 of 18 have the right sign. This missed our marks. A search with twice the effort, from another seed, found a lower form, by over 0.02 J/m², in 0 of 40 bare films that keep their phase. The largest gain was 0.00 J/m², or 0% of their mean surface energy. The records give the forms so found, but a film with no such start may have missed as much."], "members": [{"member": "HfO2", "note": "A film that we count as having left this phase is 0.10 J/m² lower in r²SCAN+rVV10.", "r²SCAN+rVV10": 1.669, "r²SCAN": 1.462, "PBEsol": 1.346, "LDA": 1.55, "one-shot HSE06": 1.333, "HSE06": 1.329}, {"member": "ZrO2", "note": "A film that we count as having left this phase is 0.10 J/m² lower in r²SCAN+rVV10. ZrO2's free Pbcn crystal isn't quite a minimum in r²SCAN+rVV10. ", "r²SCAN+rVV10": 1.487, "r²SCAN": 1.288, "PBEsol": 1.204, "LDA": 1.418, "one-shot HSE06": 1.192, "HSE06": 1.191}, {"member": "Hf0.5Zr0.5O2", "note": "A film that we count as having left this phase is 0.09 J/m² lower in r²SCAN+rVV10.", "r²SCAN+rVV10": 1.563, "r²SCAN": 1.368, "PBEsol": 1.266, "LDA": 1.466, "one-shot HSE06": 1.272, "HSE06": 1.269}], "agreement": {"margin": 0.02, "all methods": {"on_each_member's_sign": {"agree": 3, "disagree": 0}, "on_each_pair's_order": {"agree": 3, "disagree": 0}}, "r²SCAN against r²SCAN+rVV10": {"on_each_member's_sign": {"agree": 3, "disagree": 0}, "on_each_pair's_order": {"agree": 3, "disagree": 0}, "mean_difference": -0.2, "mean_absolute_difference_as_percent_of_the_mean_size": 12.7, "mean_absolute_difference_in_changes_between_members_as_percent_of_their_mean_size": 6.6}, "PBEsol against r²SCAN+rVV10": {"on_each_member's_sign": {"agree": 3, "disagree": 0}, "on_each_pair's_order": {"agree": 3, "disagree": 0}, "mean_difference": -0.301, "mean_absolute_difference_as_percent_of_the_mean_size": 19.1, "mean_absolute_difference_in_changes_between_members_as_percent_of_their_mean_size": 22.0}, "LDA against r²SCAN+rVV10": {"on_each_member's_sign": {"agree": 3, "disagree": 0}, "on_each_pair's_order": {"agree": 3, "disagree": 0}, "mean_difference": -0.095, "mean_absolute_difference_as_percent_of_the_mean_size": 6.0, "mean_absolute_difference_in_changes_between_members_as_percent_of_their_mean_size": 27.5}, "one-shot HSE06 against r²SCAN+rVV10": {"on_each_member's_sign": {"agree": 3, "disagree": 0}, "on_each_pair's_order": {"agree": 3, "disagree": 0}, "mean_difference": -0.307, "mean_absolute_difference_as_percent_of_the_mean_size": 19.5, "mean_absolute_difference_in_changes_between_members_as_percent_of_their_mean_size": 24.7}, "HSE06 against r²SCAN+rVV10": {"on_each_member's_sign": {"agree": 3, "disagree": 0}, "on_each_pair's_order": {"agree": 3, "disagree": 0}, "mean_difference": -0.31, "mean_absolute_difference_as_percent_of_the_mean_size": 19.7, "mean_absolute_difference_in_changes_between_members_as_percent_of_their_mean_size": 25.3}}}, {"quantity": "the film's energy over the compound's usual crystal, in meV per cation", "methods_and_checks": ["Single points, in VASP unless another code is named, on r²SCAN+rVV10 structures that the learned potential PET-MAD searched, at 0 K with static nuclei. One-shot HSE06 is HSE06's energy and levels on r²SCAN+rVV10's orbitals, without self-consistency. r²SCAN+rVV10's bare surface energies, as means over Wulff shapes, against 17 measured on oxides, nearly all by calorimetry on powders: 28% off on average (our mark is 25%), and 7 are too large in size; the changes between them are 79% off (mark 50%), and 37 of 49 go the right way. This missed our marks. The measurements disagree too: monoclinic ZrO2 has 3.45 J/m² by its heat of solution (Radha et al., 2009), and 1.93 by that of adsorbing water (Drazin and Castro, 2015). r²SCAN+rVV10's shifts of the outer atoms, against 18 from diffraction on TiO2, Al2O3, MgO and ZnO: 64% off on average (our mark is 40%), and 12 are too large in size; 16 of 18 have the right sign. This missed our marks. A search with twice the effort, from another seed, found a lower form, by over 0.02 J/m², in 0 of 40 bare films that keep their phase. The largest gain was 0.00 J/m², or 0% of their mean surface energy. The records give the forms so found, but a film with no such start may have missed as much."], "members": [{"member": "HfO2", "note": "A film that we count as having left this phase is 0.10 J/m² lower in r²SCAN+rVV10.", "r²SCAN+rVV10": 1373.5, "r²SCAN": 1190.6, "PBEsol": 1143.3, "LDA": 1348.4, "one-shot HSE06": 1066.5, "HSE06": 1063.3}, {"member": "ZrO2", "note": "A film that we count as having left this phase is 0.10 J/m² lower in r²SCAN+rVV10. ZrO2's free Pbcn crystal isn't quite a minimum in r²SCAN+rVV10. ", "r²SCAN+rVV10": 1260.7, "r²SCAN": 1095.0, "PBEsol": 1065.3, "LDA": 1265.0, "one-shot HSE06": 1004.8, "HSE06": 1007.8}, {"member": "Hf0.5Zr0.5O2", "note": "A film that we count as having left this phase is 0.09 J/m² lower in r²SCAN+rVV10.", "r²SCAN+rVV10": 1311.2, "r²SCAN": 1140.0, "PBEsol": 1101.2, "LDA": 1301.0, "one-shot HSE06": 1042.3, "HSE06": 1041.6}], "agreement": {"margin": 3.0, "all methods": {"on_each_member's_sign": {"agree": 3, "disagree": 0}, "on_each_pair's_order": {"agree": 3, "disagree": 0}}, "r²SCAN against r²SCAN+rVV10": {"on_each_member's_sign": {"agree": 3, "disagree": 0}, "on_each_pair's_order": {"agree": 3, "disagree": 0}, "mean_difference": -173.0, "mean_absolute_difference_as_percent_of_the_mean_size": 13.2, "mean_absolute_difference_in_changes_between_members_as_percent_of_their_mean_size": 15.2}, "PBEsol against r²SCAN+rVV10": {"on_each_member's_sign": {"agree": 3, "disagree": 0}, "on_each_pair's_order": {"agree": 3, "disagree": 0}, "mean_difference": -212.0, "mean_absolute_difference_as_percent_of_the_mean_size": 16.1, "mean_absolute_difference_in_changes_between_members_as_percent_of_their_mean_size": 30.9}, "LDA against r²SCAN+rVV10": {"on_each_member's_sign": {"agree": 3, "disagree": 0}, "on_each_pair's_order": {"agree": 3, "disagree": 0}, "mean_difference": -10.3, "mean_absolute_difference_as_percent_of_the_mean_size": 1.0, "mean_absolute_difference_in_changes_between_members_as_percent_of_their_mean_size": 26.1}, "one-shot HSE06 against r²SCAN+rVV10": {"on_each_member's_sign": {"agree": 3, "disagree": 0}, "on_each_pair's_order": {"agree": 3, "disagree": 0}, "mean_difference": -277.0, "mean_absolute_difference_as_percent_of_the_mean_size": 21.1, "mean_absolute_difference_in_changes_between_members_as_percent_of_their_mean_size": 45.3}, "HSE06 against r²SCAN+rVV10": {"on_each_member's_sign": {"agree": 3, "disagree": 0}, "on_each_pair's_order": {"agree": 3, "disagree": 0}, "mean_difference": -278.0, "mean_absolute_difference_as_percent_of_the_mean_size": 21.1, "mean_absolute_difference_in_changes_between_members_as_percent_of_their_mean_size": 50.8}}}, {"quantity": "the film's gap, in eV", "methods_and_checks": ["Single points, in VASP unless another code is named, on r²SCAN+rVV10 structures that the learned potential PET-MAD searched, at 0 K with static nuclei. One-shot HSE06 is HSE06's energy and levels on r²SCAN+rVV10's orbitals, without self-consistency. The crystals' ionisation energies in HSE06, one-shot or self-consistent, against 9 from photoemission on oxides and GaN: 7% off on average (our mark is 10%), and 3 are too large in size; the changes between them are 71% off (mark 50%), and 24 of 27 go the right way. This missed our marks. A search with twice the effort, from another seed, found a lower form, by over 0.02 J/m², in 0 of 40 bare films that keep their phase. The largest gain was 0.00 J/m², or 0% of their mean surface energy. The records give the forms so found, but a film with no such start may have missed as much. One-shot gaps are wider than self-consistent ones by 10% in TiO2, 32% in CeO2, and within 5% of them in our other compounds that had both."], "members": [{"member": "HfO2", "note": "A film that we count as having left this phase is 0.10 J/m² lower in r²SCAN+rVV10.", "r²SCAN+rVV10": 4.38, "one-shot HSE06": 5.47, "HSE06": 5.34}, {"member": "ZrO2", "note": "A film that we count as having left this phase is 0.10 J/m² lower in r²SCAN+rVV10. ZrO2's free Pbcn crystal isn't quite a minimum in r²SCAN+rVV10. ", "r²SCAN+rVV10": 4.44, "one-shot HSE06": 5.62, "HSE06": 5.49}, {"member": "Hf0.5Zr0.5O2", "note": "A film that we count as having left this phase is 0.09 J/m² lower in r²SCAN+rVV10.", "r²SCAN+rVV10": 4.3, "one-shot HSE06": 5.46, "HSE06": 5.31}], "agreement": {"margin": 0.05, "all methods": {"on_each_member's_sign": {"agree": 3, "disagree": 0}, "on_each_pair's_order": {"agree": 2, "disagree": 0, "too_close_to_tell": 1}}, "one-shot HSE06 against r²SCAN+rVV10": {"on_each_member's_sign": {"agree": 3, "disagree": 0}, "on_each_pair's_order": {"agree": 2, "disagree": 0, "too_close_to_tell": 1}, "mean_difference": 1.14, "mean_absolute_difference_as_percent_of_the_mean_size": 26.1, "mean_absolute_difference_in_changes_between_members_as_percent_of_their_mean_size": 64.3}, "HSE06 against r²SCAN+rVV10": {"on_each_member's_sign": {"agree": 3, "disagree": 0}, "on_each_pair's_order": {"agree": 2, "disagree": 0, "too_close_to_tell": 1}, "mean_difference": 1.01, "mean_absolute_difference_as_percent_of_the_mean_size": 23.0, "mean_absolute_difference_in_changes_between_members_as_percent_of_their_mean_size": 64.3}}}, {"quantity": "the crystal's ionisation energy through the film's faces, as their mean, in eV", "methods_and_checks": ["Single points, in VASP unless another code is named, on r²SCAN+rVV10 structures that the learned potential PET-MAD searched, at 0 K with static nuclei. One-shot HSE06 is HSE06's energy and levels on r²SCAN+rVV10's orbitals, without self-consistency. The crystals' ionisation energies in HSE06, one-shot or self-consistent, against 9 from photoemission on oxides and GaN: 7% off on average (our mark is 10%), and 3 are too large in size; the changes between them are 71% off (mark 50%), and 24 of 27 go the right way. This missed our marks. A search with twice the effort, from another seed, found a lower form, by over 0.02 J/m², in 0 of 40 bare films that keep their phase. The largest gain was 0.00 J/m², or 0% of their mean surface energy. The records give the forms so found, but a film with no such start may have missed as much. One-shot gaps are wider than self-consistent ones by 10% in TiO2, 32% in CeO2, and within 5% of them in our other compounds that had both."], "members": [{"member": "HfO2", "note": "A film that we count as having left this phase is 0.10 J/m² lower in r²SCAN+rVV10.", "r²SCAN+rVV10": 7.46, "one-shot HSE06": 8.2, "HSE06": 8.19}, {"member": "ZrO2", "note": "A film that we count as having left this phase is 0.10 J/m² lower in r²SCAN+rVV10. ZrO2's free Pbcn crystal isn't quite a minimum in r²SCAN+rVV10. ", "r²SCAN+rVV10": 7.22, "one-shot HSE06": 7.98, "HSE06": 7.98}, {"member": "Hf0.5Zr0.5O2", "note": "A film that we count as having left this phase is 0.09 J/m² lower in r²SCAN+rVV10.", "r²SCAN+rVV10": 7.46, "one-shot HSE06": 8.22, "HSE06": 8.21}], "agreement": {"margin": 0.05, "all methods": {"on_each_member's_sign": {"agree": 3, "disagree": 0}, "on_each_pair's_order": {"agree": 2, "disagree": 0, "too_close_to_tell": 1}}, "one-shot HSE06 against r²SCAN+rVV10": {"on_each_member's_sign": {"agree": 3, "disagree": 0}, "on_each_pair's_order": {"agree": 2, "disagree": 0, "too_close_to_tell": 1}, "mean_difference": 0.753, "mean_absolute_difference_as_percent_of_the_mean_size": 10.2, "mean_absolute_difference_in_changes_between_members_as_percent_of_their_mean_size": 8.3}, "HSE06 against r²SCAN+rVV10": {"on_each_member's_sign": {"agree": 3, "disagree": 0}, "on_each_pair's_order": {"agree": 2, "disagree": 0, "too_close_to_tell": 1}, "mean_difference": 0.747, "mean_absolute_difference_as_percent_of_the_mean_size": 10.1, "mean_absolute_difference_in_changes_between_members_as_percent_of_their_mean_size": 12.5}}}, {"quantity": "the mean surface stress, in N/m", "methods_and_checks": ["Single points, in VASP unless another code is named, on r²SCAN+rVV10 structures that the learned potential PET-MAD searched, at 0 K with static nuclei. One-shot HSE06 is HSE06's energy and levels on r²SCAN+rVV10's orbitals, without self-consistency. It hasn't been checked against measurements. A search with twice the effort, from another seed, found a lower form, by over 0.02 J/m², in 0 of 40 bare films that keep their phase. The largest gain was 0.00 J/m², or 0% of their mean surface energy. The records give the forms so found, but a film with no such start may have missed as much."], "members": [{"member": "HfO2", "note": "A film that we count as having left this phase is 0.10 J/m² lower in r²SCAN+rVV10.", "r²SCAN+rVV10": 1.9}, {"member": "ZrO2", "note": "A film that we count as having left this phase is 0.10 J/m² lower in r²SCAN+rVV10. ZrO2's free Pbcn crystal isn't quite a minimum in r²SCAN+rVV10. ", "r²SCAN+rVV10": 1.9}, {"member": "Hf0.5Zr0.5O2", "note": "A film that we count as having left this phase is 0.09 J/m² lower in r²SCAN+rVV10.", "r²SCAN+rVV10": 2.66}]}]}